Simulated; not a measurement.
{"material": "amorphous Hf₇₅Mg₂₅ oxide", "nominal_atomic_percent": {"Hf": 27.27, "Mg": 9.09, "O": 63.64}, "how_its_cells_were_made": "The learned potential PET-MAD-S 1.6 cooled 6 melts of about 99 atoms (starting temperature 4100 to 4200 K) at 91 to 93 K/ps, with its pressure corrected to DFT's, to 45% of their starting temperature, and then to 300 K in a few ps. VASP, in r²SCAN+rVV10 without spin, then relaxed each glass's atoms and volume at 0 K. Springs kept the hot anions from pairing. So fast a quench leaves more disorder than a real glass has, and the composition may really crystallise or unmix.", "cell": "Number 5 of 6. One cell's values scatter about the glass's.", "atoms_in_the_cell": {"Hf": 27, "Mg": 9, "O": 63}, "structure": {"method": "A learned potential's quench, last relaxed in r²SCAN+rVV10 by our DFT code.", "cubic_cell_side_angstrom": 10.681, "positions_angstrom": {"Hf": [[5.57, 10.21, 3.84], [0.63, 0.1, 6.47], [8.03, 3.07, 3.73], [2.27, 4.22, 0.6], [9.16, 1.94, 1.04], [6.73, 8.46, 1.34], [3.9, 6.95, 9.51], [3.39, 4.68, 6.75], [10.38, 5.03, 5.92], [0.4, 3.42, 8.71], [0.07, 7.79, 4.38], [1.71, 7.87, 7.35], [7.55, 6.99, 9.19], [2.01, 7.74, 1.31], [5.48, 2.45, 1.25], [8.8, 1.74, 7.4], [3.22, 1.67, 5.64], [3.28, 1.31, 8.88], [9.72, 9.36, 9.56], [0.82, 10.6, 1.26], [7.51, 3.86, 9.76], [7.19, 4.49, 6.45], [10.27, 5.22, 2.48], [7.59, 6.95, 4.22], [5.24, 9.13, 6.82], [4.07, 10.27, 0.77], [3.99, 7.28, 4.21]], "Mg": [[8.97, 10.26, 3.85], [6.51, 0.54, 9.47], [10.53, 6.43, 10.0], [2.12, 9.81, 3.96], [5.34, 5.72, 1.43], [8.2, 9.39, 6.65], [6.0, 1.47, 6.56], [4.69, 3.94, 4.0], [1.06, 2.7, 3.6]], "O": [[0.39, 1.76, 1.86], [6.87, 5.23, 8.3], [3.67, 3.19, 1.51], [1.27, 9.08, 5.56], [0.47, 9.44, 8.0], [9.44, 7.55, 8.69], [1.72, 6.97, 9.09], [2.52, 0.43, 7.18], [8.22, 8.42, 10.67], [0.49, 6.48, 1.23], [1.27, 4.14, 2.27], [4.39, 5.69, 3.21], [8.38, 10.61, 8.41], [8.54, 5.98, 6.04], [6.0, 4.22, 0.32], [5.24, 4.47, 5.92], [7.3, 4.91, 4.34], [8.93, 8.51, 5.05], [4.95, 1.39, 4.86], [0.54, 4.64, 10.2], [6.98, 2.43, 8.17], [1.53, 1.0, 4.71], [9.37, 0.39, 5.9], [0.56, 8.81, 0.22], [9.69, 0.18, 0.26], [7.25, 1.92, 0.24], [5.83, 7.72, 5.09], [8.87, 3.81, 1.92], [7.6, 2.54, 5.73], [5.13, 0.19, 7.89], [3.88, 5.24, 8.54], [2.86, 3.45, 4.86], [5.8, 7.03, 10.42], [1.27, 4.37, 7.1], [2.18, 2.86, 9.57], [0.29, 6.92, 6.36], [4.99, 0.67, 2.27], [0.09, 9.61, 3.09], [3.4, 8.5, 0.06], [9.3, 6.92, 3.11], [2.33, 0.31, 10.42], [3.96, 9.51, 4.98], [3.8, 2.65, 7.32], [3.08, 6.57, 5.91], [3.23, 6.02, 0.65], [8.49, 1.3, 2.9], [8.57, 5.51, 10.19], [4.84, 8.72, 2.5], [4.72, 1.32, 10.28], [6.62, 10.3, 5.72], [3.75, 8.23, 7.88], [6.78, 6.73, 2.35], [6.15, 3.05, 3.01], [6.8, 8.27, 7.71], [0.51, 5.8, 4.2], [7.32, 9.44, 3.02], [9.35, 2.74, 9.72], [2.14, 7.75, 3.36], [9.33, 3.81, 7.33], [2.5, 9.9, 2.08], [5.9, 9.79, 0.06], [10.01, 3.61, 4.38], [0.13, 1.59, 7.8]]}}, "density": {"method": "The volume that VASP's r²SCAN+rVV10 gave after the learned potential's quench.", "known_error": "It was 4% from the measured density (root mean square) in 45 oxide glasses and dense films.", "g_per_cm3": 8.24}, "thermal_conductivity": {"method": "Calculated by the harmonic theory of Allen and Feldman, in r²SCAN+rVV10 without spin, by our plane-wave PAW DFT code. That relaxed the cell's atoms again at its volume, to 0.003 eV/Å, and found its force constants by perturbation theory, at 500 eV and Γ. They were interpolated to 4×4×4 wavevectors, with the long-ranged forces of the Born charges. A mode's diffusivity sums its couplings to the others by the heat flux, and we gave that sum's delta function a Gaussian's standard deviation of 1.2 meV, which is four spacings of the lower half of the modes. The modes have Bose–Einstein statistics, and the structure is frozen at every temperature. Anharmonicity, the long free paths of sound waves, any electrons' heat and a film's interfaces are left out.", "known_error": "It usually reads low, and it failed its check on films. For about 55 bulk oxide glasses at room temperature, it gave a median 0.8 of the measured value, and 0.65 to 1.1 for eight in ten. About a quarter of those were measured as diffusivities, which we multiplied by our own heat capacities. For 19 oxide and nitride films the median was 0.8 too, but that range was 0.5 to 1.6, and it predicted the changes between one laboratory's films no better than assuming none. In–Zn and In–Ga–Zn oxides read 0.45 to 0.75, and no oxide of Hf or Zr could be checked. Other temperatures are nearly unchecked, and the cold values can be much lower still, as Si₃N₄'s was at 100 K.", "at_300_k_w_per_m_k": 0.798, "along_x_y_and_z_at_300_k_w_per_m_k": [0.771, 0.806, 0.816], "by_temperature_w_per_m_k": {"100 K": 0.389, "150 K": 0.54, "200 K": 0.655, "250 K": 0.738, "300 K": 0.798, "400 K": 0.872, "500 K": 0.913, "600 K": 0.937}}, "dielectric_response": {"method": "Perturbation theory in r²SCAN+rVV10 by our DFT code, on a shifted 2×2×2 mesh, with the ions' part from the harmonic modes at Γ. One soft mode can dominate that part in a cell.", "known_error": "These weren't themselves checked against measurements. In 356 oxide cells both constants were a median 2% above those of a method in VASP, whose static constant erred by about 25% against measured oxides. That one was 1.6 to 1.8 times too high for five of nine films with much La or Zr, and only 0.4 to 0.6 of the four highest measured constants, those of Nb₂O₅, SrTa₂O₆, LaLuO₃ and a bismuth borate.", "electronic_dielectric_constant": 4.03, "static_dielectric_constant": 19.2, "mean_born_charges_e": {"Hf": 4.87, "Mg": 2.22, "O": -2.4}}, "run_times": ["r²SCAN+rVV10 relaxation, perturbation theory with a field and Allen–Feldman sums in our DFT code (99 atoms): 716 s on 16 vCPUs (AMD EPYC)."]}